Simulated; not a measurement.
{"formula": "BaVO2(PO4)", "space_group": "P2_1/c", "property": "infrared spectrum", "method": {"name": "r²SCAN, from the harmonic vibrations at Γ and the Born charges", "program": "dft", "known_error": "In our tests of r²SCAN on 200 measured infrared and Raman lines of 41 crystals, half of the frequencies were within 1.6% and nine in ten within 7%, soft ones worst, but no intensity was compared with a measurement."}, "notes": ["By symmetry, the optical modes are 27Ag + 27Bg, seen in Raman spectra alone; and 26Au + 25Bu, seen in infrared spectra alone.", "Only a few kinds of bond are examined in naming a mode's motion, so it may also stretch others.", "The lines are at their harmonic, transverse frequencies. Stability away from Γ wasn't calculated. Intensities are areas, averaged over directions and for a mole of the formula as it's written. A relative one has the largest as 100, and is null where symmetry forbids the line. Brackets give the direction of the field that is absorbed. Only the main shares of the kinetic energy are given.", "The remaining notes are on the crystal's structure and ground state.", "In our tests on thirteen oxides of pentavalent V, the gap in r²SCAN was from 13% narrower than the measured one to 30% wider, and more often wider."], "values": {"infrared_active_lines": 51, "strongest_line_cm-1": 913, "its_intensity_km_per_mol": 1187, "total_intensity_km_per_mol": 7644, "highest_polar_longitudinal_frequency_cm-1": 1153, "lines": [{"frequency_cm-1": 51, "symmetry": "Ag", "relative_intensity": null, "raman_active": true, "kinetic_energy": "Ba 65%, O 23%"}, {"frequency_cm-1": 62, "symmetry": "Au (∥ b)", "relative_intensity": 1, "raman_active": false, "kinetic_energy": "Ba 58%, O 27%"}, {"frequency_cm-1": 68, "symmetry": "Bg", "relative_intensity": null, "raman_active": true, "kinetic_energy": "O 79%"}, {"frequency_cm-1": 73, "symmetry": "Bu (⊥ b)", "relative_intensity": 1, "raman_active": false, "kinetic_energy": "Ba 86%"}, {"frequency_cm-1": 76, "symmetry": "Ag", "relative_intensity": null, "raman_active": true, "kinetic_energy": "Ba 96%"}, {"frequency_cm-1": 80, "symmetry": "Au (∥ b)", "relative_intensity": 0, "raman_active": false, "kinetic_energy": "Ba 90%"}, {"frequency_cm-1": 84, "symmetry": "Bg", "relative_intensity": null, "raman_active": true, "kinetic_energy": "Ba 96%"}, {"frequency_cm-1": 94, "symmetry": "Bg", "relative_intensity": null, "raman_active": true, "kinetic_energy": "Ba 60%, O 29%"}, {"frequency_cm-1": 101, "symmetry": "Ag", "relative_intensity": null, "raman_active": true, "kinetic_energy": "Ba 64%, O 24%"}, {"frequency_cm-1": 105, "symmetry": "Bg", "relative_intensity": null, "raman_active": true, "kinetic_energy": "Ba 72%, O 18%"}, {"frequency_cm-1": 107, "symmetry": "Bu (⊥ b)", "relative_intensity": 9, "raman_active": false, "kinetic_energy": "Ba 56%, O 25%"}, {"frequency_cm-1": 109, "symmetry": "Ag", "relative_intensity": null, "raman_active": true, "kinetic_energy": "Ba 53%, O 29%"}, {"frequency_cm-1": 112, "symmetry": "Au (∥ b)", "relative_intensity": 5, "raman_active": false, "kinetic_energy": "O 50%, Ba 25%, V 16%"}, {"frequency_cm-1": 115, "symmetry": "Bu (⊥ b)", "relative_intensity": 7, "raman_active": false, "kinetic_energy": "Ba 50%, O 29%"}, {"frequency_cm-1": 121, "symmetry": "Au (∥ b)", "relative_intensity": 8, "raman_active": false, "kinetic_energy": "O 50%, Ba 36%"}, {"frequency_cm-1": 134, "symmetry": "Bg", "relative_intensity": null, "raman_active": true, "kinetic_energy": "Ba 57%, O 35%"}, {"frequency_cm-1": 135, "symmetry": "Au (∥ b)", "relative_intensity": 2, "raman_active": false, "kinetic_energy": "O 52%, Ba 27%"}, {"frequency_cm-1": 136, "symmetry": "Ag", "relative_intensity": null, "raman_active": true, "kinetic_energy": "O 67%"}, {"frequency_cm-1": 140, "symmetry": "Bu (⊥ b)", "relative_intensity": 3, "raman_active": false, "kinetic_energy": "O 91%"}, {"frequency_cm-1": 144, "symmetry": "Ag", "relative_intensity": null, "raman_active": true, "kinetic_energy": "O 80%"}, {"frequency_cm-1": 152, "symmetry": "Au (∥ b)", "relative_intensity": 1, "raman_active": false, "kinetic_energy": "O 71%, V 15%"}, {"frequency_cm-1": 170, "symmetry": "Bu (⊥ b)", "relative_intensity": 2, "raman_active": false, "kinetic_energy": "O 49%, V 39%"}, {"frequency_cm-1": 173, "symmetry": "Ag", "relative_intensity": null, "raman_active": true, "kinetic_energy": "O 84%"}, {"frequency_cm-1": 190, "symmetry": "Bg", "relative_intensity": null, "raman_active": true, "kinetic_energy": "O 53%, V 38%"}, {"frequency_cm-1": 196, "symmetry": "Au (∥ b)", "relative_intensity": 2, "raman_active": false, "kinetic_energy": "O 73%"}, {"frequency_cm-1": 197, "symmetry": "Bg", "relative_intensity": null, "raman_active": true, "kinetic_energy": "O 67%, V 20%"}, {"frequency_cm-1": 201, "symmetry": "Bu (⊥ b)", "relative_intensity": 1, "raman_active": false, "kinetic_energy": "O 75%, P 17%"}, {"frequency_cm-1": 207, "symmetry": "Bg", "relative_intensity": null, "raman_active": true, "kinetic_energy": "O 65%, V 25%"}, {"frequency_cm-1": 212, "symmetry": "Ag", "relative_intensity": null, "raman_active": true, "kinetic_energy": "O 53%, V 34%"}, {"frequency_cm-1": 213, "symmetry": "Bu (⊥ b)", "relative_intensity": 10, "raman_active": false, "kinetic_energy": "O 84%"}, {"frequency_cm-1": 216, "symmetry": "Au (∥ b)", "relative_intensity": 19, "raman_active": false, "kinetic_energy": "O 57%, V 35%"}, {"frequency_cm-1": 225, "symmetry": "Au (∥ b)", "relative_intensity": 0, "raman_active": false, "kinetic_energy": "O 83%"}, {"frequency_cm-1": 232, "symmetry": "Ag", "relative_intensity": null, "raman_active": true, "kinetic_energy": "O 50%, V 48%"}, {"frequency_cm-1": 240, "symmetry": "Bg", "relative_intensity": null, "raman_active": true, "kinetic_energy": "V 52%, O 45%"}, {"frequency_cm-1": 254, "symmetry": "Bu (⊥ b)", "relative_intensity": 1, "raman_active": false, "kinetic_energy": "O 78%"}, {"frequency_cm-1": 255, "symmetry": "Ag", "relative_intensity": null, "raman_active": true, "kinetic_energy": "O 72%, V 19%"}, {"frequency_cm-1": 258, "symmetry": "Bg", "relative_intensity": null, "raman_active": true, "kinetic_energy": "O 84%"}, {"frequency_cm-1": 260, "symmetry": "Au (∥ b)", "relative_intensity": 0, "raman_active": false, "kinetic_energy": "O 76%, V 21%"}, {"frequency_cm-1": 268, "symmetry": "Bu (⊥ b)", "relative_intensity": 12, "raman_active": false, "kinetic_energy": "O 83%"}, {"frequency_cm-1": 268, "symmetry": "Ag", "relative_intensity": null, "raman_active": true, "kinetic_energy": "O 91%"}, {"frequency_cm-1": 276, "symmetry": "Bg", "relative_intensity": null, "raman_active": true, "kinetic_energy": "O 93%"}, {"frequency_cm-1": 279, "symmetry": "Ag", "relative_intensity": null, "raman_active": true, "kinetic_energy": "O 66%, V 22%"}, {"frequency_cm-1": 298, "symmetry": "Au (∥ b)", "relative_intensity": 0, "raman_active": false, "kinetic_energy": "O 96%"}, {"frequency_cm-1": 299, "symmetry": "Bg", "relative_intensity": null, "raman_active": true, "kinetic_energy": "O 69%, P 19%"}, {"frequency_cm-1": 303, "symmetry": "Bu (⊥ b)", "relative_intensity": 0, "raman_active": false, "kinetic_energy": "O 72%, V 15%"}, {"frequency_cm-1": 304, "symmetry": "Au (∥ b)", "relative_intensity": 7, "raman_active": false, "kinetic_energy": "O 75%"}, {"frequency_cm-1": 305, "symmetry": "Bu (⊥ b)", "relative_intensity": 6, "raman_active": false, "kinetic_energy": "O 81%"}, {"frequency_cm-1": 307, "symmetry": "Ag", "relative_intensity": null, "raman_active": true, "kinetic_energy": "O 74%, V 19%"}, {"frequency_cm-1": 328, "symmetry": "Bg", "relative_intensity": null, "raman_active": true, "kinetic_energy": "O 70%, P 15%"}, {"frequency_cm-1": 334, "symmetry": "Au (∥ b)", "relative_intensity": 0, "raman_active": false, "kinetic_energy": "O 80%"}, {"frequency_cm-1": 335, "symmetry": "Bu (⊥ b)", "relative_intensity": 0, "raman_active": false, "kinetic_energy": "O 93%"}, {"frequency_cm-1": 340, "symmetry": "Ag", "relative_intensity": null, "raman_active": true, "kinetic_energy": "O 62%, V 32%"}, {"frequency_cm-1": 355, "symmetry": "Bg", "relative_intensity": null, "raman_active": true, "kinetic_energy": "O 71%, V 24%"}, {"frequency_cm-1": 377, "symmetry": "Ag", "relative_intensity": null, "raman_active": true, "kinetic_energy": "O 92%"}, {"frequency_cm-1": 378, "symmetry": "Au (∥ b)", "relative_intensity": 11, "raman_active": false, "kinetic_energy": "O 64%, V 33%"}, {"frequency_cm-1": 379, "symmetry": "Bu (⊥ b)", "relative_intensity": 36, "raman_active": false, "kinetic_energy": "O 61%, V 37%"}, {"frequency_cm-1": 380, "symmetry": "Bg", "relative_intensity": null, "raman_active": true, "kinetic_energy": "O 77%, V 17%"}, {"frequency_cm-1": 394, "symmetry": "Bg", "relative_intensity": null, "raman_active": true, "kinetic_energy": "O 96%"}, {"frequency_cm-1": 417, "symmetry": "Bu (⊥ b)", "relative_intensity": 9, "raman_active": false, "kinetic_energy": "O 86%"}, {"frequency_cm-1": 419, "symmetry": "Ag", "relative_intensity": null, "raman_active": true, "kinetic_energy": "O 94%"}, {"frequency_cm-1": 426, "symmetry": "Au (∥ b)", "relative_intensity": 0, "raman_active": false, "kinetic_energy": "O 93%"}, {"frequency_cm-1": 452, "symmetry": "Ag", "relative_intensity": null, "raman_active": true, "kinetic_energy": "O 95%"}, {"frequency_cm-1": 459, "symmetry": "Au (∥ b)", "relative_intensity": 0, "raman_active": false, "kinetic_energy": "O 77%, V 21%"}, {"frequency_cm-1": 462, "symmetry": "Bu (⊥ b)", "relative_intensity": 3, "raman_active": false, "kinetic_energy": "O 80%"}, {"frequency_cm-1": 465, "symmetry": "Bg", "relative_intensity": null, "raman_active": true, "kinetic_energy": "O 93%"}, {"frequency_cm-1": 493, "symmetry": "Ag", "relative_intensity": null, "raman_active": true, "kinetic_energy": "O 80%, P 17%"}, {"frequency_cm-1": 495, "symmetry": "Bg", "relative_intensity": null, "raman_active": true, "kinetic_energy": "O 84%"}, {"frequency_cm-1": 506, "symmetry": "Bu (⊥ b)", "relative_intensity": 5, "raman_active": false, "kinetic_energy": "O 79%"}, {"frequency_cm-1": 519, "symmetry": "Au (∥ b)", "relative_intensity": 2, "raman_active": false, "kinetic_energy": "O 83%"}, {"frequency_cm-1": 539, "symmetry": "Bu (⊥ b)", "relative_intensity": 8, "raman_active": false, "kinetic_energy": "O 74%, P 24%"}, {"frequency_cm-1": 541, "symmetry": "Bg", "relative_intensity": null, "raman_active": true, "kinetic_energy": "O 77%, P 22%"}, {"frequency_cm-1": 542, "symmetry": "Au (∥ b)", "relative_intensity": 0, "raman_active": false, "kinetic_energy": "O 71%, P 23%"}, {"frequency_cm-1": 545, "symmetry": "Ag", "relative_intensity": null, "raman_active": true, "kinetic_energy": "O 77%, P 21%"}, {"frequency_cm-1": 562, "symmetry": "Ag", "relative_intensity": null, "raman_active": true, "kinetic_energy": "O 86%"}, {"frequency_cm-1": 563, "symmetry": "Au (∥ b)", "relative_intensity": 3, "raman_active": false, "kinetic_energy": "O 87%"}, {"frequency_cm-1": 564, "symmetry": "Bu (⊥ b)", "relative_intensity": 15, "raman_active": false, "kinetic_energy": "O 85%"}, {"frequency_cm-1": 574, "symmetry": "Bg", "relative_intensity": null, "raman_active": true, "kinetic_energy": "O 88%"}, {"frequency_cm-1": 627, "symmetry": "Au (∥ b)", "relative_intensity": 25, "raman_active": false, "kinetic_energy": "O 70%, P 29%"}, {"frequency_cm-1": 629, "symmetry": "Bu (⊥ b)", "relative_intensity": 1, "raman_active": false, "kinetic_energy": "O 74%, P 24%"}, {"frequency_cm-1": 644, "symmetry": "Ag", "relative_intensity": null, "raman_active": true, "kinetic_energy": "O 72%, P 22%"}, {"frequency_cm-1": 656, "symmetry": "Bg", "relative_intensity": null, "raman_active": true, "kinetic_energy": "O 77%, P 16%"}, {"frequency_cm-1": 823, "symmetry": "Au (∥ b)", "relative_intensity": 70, "raman_active": false, "kinetic_energy": "O 74%, V 18%"}, {"frequency_cm-1": 834, "symmetry": "Bu (⊥ b)", "relative_intensity": 18, "raman_active": false, "kinetic_energy": "O 75%, V 17%"}, {"frequency_cm-1": 839, "symmetry": "Bg", "relative_intensity": null, "raman_active": true, "kinetic_energy": "O 81%, V 19%"}, {"frequency_cm-1": 842, "symmetry": "Ag", "relative_intensity": null, "raman_active": true, "kinetic_energy": "O 79%, V 21%"}, {"frequency_cm-1": 901, "symmetry": "Ag", "relative_intensity": null, "raman_active": true, "kinetic_energy": "O 60%, P 39%", "motion": "stretches P–O"}, {"frequency_cm-1": 906, "symmetry": "Bg", "relative_intensity": null, "raman_active": true, "kinetic_energy": "O 60%, P 39%", "motion": "stretches P–O"}, {"frequency_cm-1": 912, "symmetry": "Au (∥ b)", "relative_intensity": 36, "raman_active": false, "kinetic_energy": "O 79%, P 16%", "motion": "stretches P–O"}, {"frequency_cm-1": 913, "symmetry": "Bu (⊥ b)", "relative_intensity": 100, "raman_active": false, "kinetic_energy": "O 74%, P 23%", "motion": "stretches P–O"}, {"frequency_cm-1": 921, "symmetry": "Ag", "relative_intensity": null, "raman_active": true, "kinetic_energy": "O 77%, P 17%", "motion": "stretches P–O"}, {"frequency_cm-1": 937, "symmetry": "Bu (⊥ b)", "relative_intensity": 40, "raman_active": false, "kinetic_energy": "O 81%, P 17%", "motion": "stretches P–O"}, {"frequency_cm-1": 938, "symmetry": "Bg", "relative_intensity": null, "raman_active": true, "kinetic_energy": "O 95%", "motion": "stretches P–O"}, {"frequency_cm-1": 945, "symmetry": "Au (∥ b)", "relative_intensity": 23, "raman_active": false, "kinetic_energy": "O 81%", "motion": "stretches P–O"}, {"frequency_cm-1": 955, "symmetry": "Au (∥ b)", "relative_intensity": 23, "raman_active": false, "kinetic_energy": "O 68%, P 23%", "motion": "stretches P–O"}, {"frequency_cm-1": 956, "symmetry": "Ag", "relative_intensity": null, "raman_active": true, "kinetic_energy": "O 81%, P 18%", "motion": "stretches P–O"}, {"frequency_cm-1": 956, "symmetry": "Bu (⊥ b)", "relative_intensity": 30, "raman_active": false, "kinetic_energy": "O 78%, V 18%"}, {"frequency_cm-1": 964, "symmetry": "Bg", "relative_intensity": null, "raman_active": true, "kinetic_energy": "O 69%, V 25%"}, {"frequency_cm-1": 983, "symmetry": "Ag", "relative_intensity": null, "raman_active": true, "kinetic_energy": "O 70%, V 19%"}, {"frequency_cm-1": 1006, "symmetry": "Au (∥ b)", "relative_intensity": 0, "raman_active": false, "kinetic_energy": "O 69%, P 27%", "motion": "stretches P–O"}, {"frequency_cm-1": 1033, "symmetry": "Bu (⊥ b)", "relative_intensity": 21, "raman_active": false, "kinetic_energy": "O 63%, P 32%", "motion": "stretches P–O"}, {"frequency_cm-1": 1050, "symmetry": "Bg", "relative_intensity": null, "raman_active": true, "kinetic_energy": "O 62%, P 36%", "motion": "stretches P–O"}, {"frequency_cm-1": 1102, "symmetry": "Au (∥ b)", "relative_intensity": 5, "raman_active": false, "kinetic_energy": "O 59%, P 41%", "motion": "stretches P–O"}, {"frequency_cm-1": 1103, "symmetry": "Bu (⊥ b)", "relative_intensity": 53, "raman_active": false, "kinetic_energy": "O 59%, P 40%", "motion": "stretches P–O"}, {"frequency_cm-1": 1121, "symmetry": "Ag", "relative_intensity": null, "raman_active": true, "kinetic_energy": "O 59%, P 40%", "motion": "stretches P–O"}, {"frequency_cm-1": 1123, "symmetry": "Bg", "relative_intensity": null, "raman_active": true, "kinetic_energy": "O 59%, P 40%", "motion": "stretches P–O"}]}, "structure": {"cell": {"a": 5.704, "b": 10.027, "c": 8.69, "beta": 91.11}, "sites": [["Ba", "4e", 0.1497, 0.1903, 0.0865], ["V", "4e", 0.3442, 0.5875, 0.0849], ["P", "4e", 0.3474, 0.6163, 0.7201], ["O", "4e", 0.0975, 0.6296, 0.1601], ["O", "4e", 0.1289, 0.5859, 0.6255], ["O", "4e", 0.2845, 0.6689, 0.884], ["O", "4e", 0.311, 0.0675, 0.516], ["O", "4e", 0.4862, 0.0181, 0.2339], ["O", "4e", 0.4936, 0.2238, 0.8515]], "relaxed_in": "r²SCAN", "starting_structure": "a measured one from the Crystallography Open Database"}, "ground_state": {"method": "r²SCAN", "program": "dft", "energy_above_hull_meV_per_atom": 0, "magnetic_order": "none"}, "notes_on_the_results": {"notes": ["The Born charges, as means over directions and each element's atoms, are 2.96 for Ba, 4.29 for V, 3.79 for P and −1.84 for O. A line's dipole needn't follow from the mean Born charges, since their principal values run from 2.67 to 5.67 for V, from 2.79 to 5.12 for P and from −3.50 to −0.68 for O."]}, "run_times": {"this_property": ["r²SCAN DFPT Γ-point phonons, permittivity and Born charges with their ground state (36 atoms, 36 k-points, further k-points of its own for the field's response): 2.2 min on 16 vCPUs (AMD EPYC)."]}}